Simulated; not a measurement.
{"material": "GaN/Al₀.₁₈₇₅Ga₀.₈₁₂₅N on Al₀.₁₈₇₅Ga₀.₈₁₂₅N(0001)", "family": "junctions of wurtzite nitrides and oxides", "design": {"substrate": "Al0.1875Ga0.8125N", "face": "0001", "first": "GaN", "second": "Al0.1875Ga0.8125N"}, "junction": "GaN/Al₀.₁₈₇₅Ga₀.₈₁₂₅N on Al₀.₁₈₇₅Ga₀.₈₁₂₅N(0001)", "substrate": "Al0.1875Ga0.8125N", "face": "0001", "method": "VASP. Each layer is strained to the substrate's lattice and relaxed in r²SCAN+rVV10. Its band edges are HSE06's, plus the shift that spin–orbit coupling gives the valence edge in r²SCAN. A superlattice of the two, relaxed in r²SCAN, lines them up. An alloy's conduction edge is the centre of its lowest unfolded valley.", "check_against_measurements": {"summary": "Against ten measured wurtzite junctions, all with GaN or ZnO as one side, changes in the barrier for holes were worse than predicting none. That comes from ScAlN on GaN, which missed a second-hand value (Jin et al., 2020, as quoted by Lonergan et al., 2026) by 0.79 eV. Our DFT code gives the same barrier within 0.01, and the cause is unchecked. Scandium was left out of these rules after that was seen. The other nine missed by 0.07 on average, where their measured barriers average only 0.11 and none is over 0.25, so they miss the bar too. Of four barriers for electrons, two came out at about half the measured value, and one at over twice it. Larger barriers are unchecked, and the gaps weren't scored.", "properties": {"barrier for electrons": {"bar": "missed, with only four measured junctions against the six needed, which were 0.18 eV off on barriers that average 0.33", "least_change_taken_as_resolved": "0.35 eV"}, "barrier for holes": {"bar": "missed, with an error in a change of 0.25 eV, or 0.09 without one junction with scandium, where predicting no change has 0.17 and the bar is half of that", "least_change_taken_as_resolved": "0.35 eV"}}, "failed": {"barrier for holes, counting one junction with scandium, which was then left out of the family": "an error in a change of 0.25 eV, against a bar of 0.09 and 0.17 for predicting no change"}}, "limits": "The atoms are at rest and the interfaces abrupt. Each layer is taken as coherent and uniform, whether or not it could be grown so. This method's gaps are mostly too small, by up to about 0.3 eV in cubic III–V compounds, 0.5 in cubic II–VI ones and 0.9 in ZnO, so it can close a narrow gap that is really open. On this polar face the layers' polarisation gives them fields. The barriers are the steps at the interfaces, without those. An alloy's small cell can split its top valence bands without any strain, which lifts its valence edge. The small cell also mixes the valleys, so the conduction edge can lie 0.3 eV above the cell's lowest level, and is then uncertain by about 0.1. The line-up is the mean over two cuts of the alloy's cell, of which the first is shown.", "definition": "A barrier is the step in energy that a carrier meets in passing from the first layer into the second, as the mean of the superlattice's two interfaces. For electrons it is the second layer's conduction edge less the first's, and for holes the first layer's valence edge less the second's.", "barriers_eV": {"HSE06": {"electrons": 0.206, "holes": 0.146}, "HSE06 with spin–orbit coupling": {"electrons": 0.206, "holes": 0.145}}, "alignment_as_calculated": "of type I, with both carriers in the first layer, though its smaller barrier is near enough to zero for the method's error to change the type", "fields_along_0001_in_the_superlattices_layers_MV_per_cm": [-0.8, 0.7], "first_layer": {"material": "GaN", "cell": "four atoms", "unstrained_a_by_Vegards_law_A": 3.182, "mean_strain_in_plane_percent": -0.47, "strain_along_growth_axis_percent": 0.22, "mean_tensile_stress_in_plane_GPa": -2.1, "mean_bond_lengths_A": {"Ga–N": 1.942}, "band_gap_eV": {"HSE06": 3.253, "HSE06 with spin–orbit coupling": 3.251}, "HSE06_valleys_above_conduction_edge_eV": {"Γ": [0.0], "U": [2.14, 2.14, 2.14], "K": [3.01], "M": [3.18, 3.18, 3.18]}, "r2SCAN_splitting_of_top_two_valence_bands_eV": 0.004, "structure_before_relaxing": {"cell_A": [[3.167, 0.0, 0.0], [-1.584, 2.743, 0.0], [0.0, 0.0, 5.196]], "symbols": ["Ga", "N", "Ga", "N"], "positions_A": [[-0.0, 1.828, 1.299], [-0.0, 1.828, 3.247], [1.584, 0.914, 3.897], [1.584, 0.914, 0.649]]}, "structure_after_relaxing": {"cell_A": [[3.167, 0.0, 0.0], [-1.584, 2.743, 0.0], [0.0, 0.0, 5.192]], "symbols": ["Ga", "N", "Ga", "N"], "positions_A": [[0.0, 1.828, 1.297], [-0.0, 1.828, 3.246], [1.583, 0.914, 3.893], [1.584, 0.914, 0.65]]}}, "second_layer": {"material": "Al0.1875Ga0.8125N", "cell": "one special quasirandom structure of 32 atoms", "unstrained_a_by_Vegards_law_A": 3.167, "mean_strain_in_plane_percent": 0.0, "strain_along_growth_axis_percent": 0.09, "mean_tensile_stress_in_plane_GPa": 0.2, "mean_bond_lengths_A": {"Al–N": 1.896, "Ga–N": 1.946}, "band_gap_eV": {"HSE06": 3.605, "HSE06 with spin–orbit coupling": 3.603}, "HSE06_valleys_above_conduction_edge_eV": {"Γ": [0.0], "U": [1.91, 1.93, 1.91], "K": [2.68], "M": [2.8, 2.84, 2.8]}, "r2SCAN_splitting_of_top_two_valence_bands_by_strain_and_the_cells_low_symmetry_eV": 0.009, "structure_before_relaxing": {"cell_A": [[6.334, 0.0, 0.0], [-3.167, 5.485, 0.0], [0.0, 0.0, 10.284]], "symbols": ["Al", "N", "Ga", "N", "Ga", "N", "Ga", "N", "Ga", "N", "Ga", "N", "Ga", "N", "Ga", "N", "Al", "N", "Ga", "N", "Ga", "N", "Ga", "N", "Ga", "N", "Al", "N", "Ga", "N", "Ga", "N"], "positions_A": [[-0.0, 1.828, 1.286], [-0.0, 1.828, 3.214], [1.584, 0.914, 3.856], [1.584, 0.914, 0.643], [-0.0, 1.828, 6.428], [-0.0, 1.828, 8.356], [1.584, 0.914, 8.998], [1.584, 0.914, 5.785], [-1.584, 4.571, 1.286], [-1.584, 4.571, 3.214], [-0.0, 3.657, 3.856], [-0.0, 3.657, 0.643], [-1.584, 4.571, 6.428], [-1.584, 4.571, 8.356], [-0.0, 3.657, 8.998], [-0.0, 3.657, 5.785], [3.167, 1.828, 1.286], [3.167, 1.828, 3.214], [4.75, 0.914, 3.856], [4.75, 0.914, 0.643], [3.167, 1.828, 6.428], [3.167, 1.828, 8.356], [4.75, 0.914, 8.998], [4.75, 0.914, 5.785], [1.584, 4.571, 1.286], [1.584, 4.571, 3.214], [3.167, 3.657, 3.856], [3.167, 3.657, 0.643], [1.584, 4.571, 6.428], [1.584, 4.571, 8.356], [3.167, 3.657, 8.998], [3.167, 3.657, 5.785]]}, "structure_after_relaxing": {"cell_A": [[6.334, 0.0, 0.0], [-3.167, 5.485, 0.0], [0.0, 0.0, 10.293]], "symbols": ["Al", "N", "Ga", "N", "Ga", "N", "Ga", "N", "Ga", "N", "Ga", "N", "Ga", "N", "Ga", "N", "Al", "N", "Ga", "N", "Ga", "N", "Ga", "N", "Ga", "N", "Al", "N", "Ga", "N", "Ga", "N"], "positions_A": [[-0.0, 1.827, 1.277], [-0.0, 1.829, 3.165], [1.584, 0.92, 3.834], [1.586, 0.953, 0.693], [0.0, 1.826, 6.429], [-0.0, 1.826, 8.377], [1.585, 0.917, 9.023], [1.583, 0.916, 5.784], [-1.586, 4.57, 1.29], [-1.618, 4.551, 3.241], [0.0, 3.651, 3.845], [0.0, 3.619, 0.671], [-1.59, 4.569, 6.417], [-1.586, 4.574, 8.373], [-0.0, 3.657, 9.01], [0.0, 3.654, 5.794], [3.167, 1.83, 1.288], [3.167, 1.87, 3.186], [4.75, 0.92, 3.834], [4.748, 0.953, 0.693], [3.167, 1.834, 6.419], [3.167, 1.828, 8.368], [4.749, 0.917, 9.023], [4.751, 0.916, 5.784], [1.586, 4.57, 1.29], [1.618, 4.551, 3.241], [3.167, 3.65, 3.84], [3.167, 3.616, 0.666], [1.59, 4.569, 6.417], [1.586, 4.574, 8.373], [3.167, 3.655, 9.013], [3.167, 3.654, 5.736]]}}, "superlattice_before_relaxing": {"cell_A": [[6.334, 0.0, 0.0], [-3.167, 5.485, 0.0], [0.0, 0.0, 31.016]], "symbols": ["Ga", "N", "Ga", "N", "Ga", "N", "Ga", "N", "Ga", "N", "Ga", "N", "Ga", "N", "Ga", "N", "Ga", "N", "Ga", "N", "Ga", "N", "Ga", "N", "Ga", "N", "Ga", "N", "Ga", "N", "Ga", "N", "Ga", "N", "Ga", "N", "Ga", "N", "Ga", "N", "Ga", "N", "Ga", "N", "Ga", "N", "Ga", "N", "Al", "N", "Ga", "N", "Ga", "N", "Ga", "N", "Ga", "N", "Ga", "N", "Ga", "N", "Ga", "N", "Al", "N", "Ga", "N", "Ga", "N", "Ga", "N", "Ga", "N", "Al", "N", "Ga", "N", "Ga", "N", "Al", "N", "Ga", "N", "Ga", "N", "Ga", "N", "Al", "N", "Ga", "N", "Ga", "N", "Al", "N"], "positions_A": [[0.0, 1.828, 1.297], [-0.0, 1.828, 3.246], [1.583, 0.914, 3.893], [1.584, 0.914, 0.65], [0.0, 1.828, 6.489], [-0.0, 1.828, 8.439], [1.583, 0.914, 9.085], [1.584, 0.914, 5.843], [0.0, 1.828, 11.681], [-0.0, 1.828, 13.631], [1.583, 0.914, 14.277], [1.584, 0.914, 11.035], [-1.583, 4.571, 1.297], [-1.584, 4.571, 3.246], [-0.0, 3.657, 3.893], [0.0, 3.657, 0.65], [-1.583, 4.571, 6.489], [-1.584, 4.571, 8.439], [-0.0, 3.657, 9.085], [0.0, 3.657, 5.843], [-1.583, 4.571, 11.681], [-1.584, 4.571, 13.631], [-0.0, 3.657, 14.277], [0.0, 3.657, 11.035], [3.167, 1.828, 1.297], [3.167, 1.828, 3.246], [4.75, 0.914, 3.893], [4.75, 0.914, 0.65], [3.167, 1.828, 6.489], [3.167, 1.828, 8.439], [4.75, 0.914, 9.085], [4.75, 0.914, 5.843], [3.167, 1.828, 11.681], [3.167, 1.828, 13.631], [4.75, 0.914, 14.277], [4.75, 0.914, 11.035], [1.584, 4.571, 1.297], [1.584, 4.571, 3.246], [3.167, 3.657, 3.893], [3.167, 3.657, 0.65], [1.584, 4.571, 6.489], [1.584, 4.571, 8.439], [3.167, 3.657, 9.085], [3.167, 3.657, 5.843], [1.584, 4.571, 11.681], [1.584, 4.571, 13.631], [3.167, 3.657, 14.277], [3.167, 3.657, 11.035], [-0.0, 1.827, 16.854], [-0.0, 1.829, 18.742], [1.584, 0.92, 19.41], [1.586, 0.953, 16.27], [0.0, 1.826, 22.005], [-0.0, 1.826, 23.953], [1.585, 0.917, 24.599], [1.583, 0.916, 21.36], [-1.586, 4.57, 16.866], [-1.618, 4.551, 18.817], [-0.0, 3.651, 19.422], [0.0, 3.619, 16.247], [-1.59, 4.569, 21.994], [-1.586, 4.574, 23.95], [-0.0, 3.657, 24.587], [-0.0, 3.654, 21.37], [3.167, 1.83, 16.865], [3.167, 1.87, 18.762], [4.75, 0.92, 19.41], [4.748, 0.953, 16.27], [3.167, 1.834, 21.995], [3.167, 1.828, 23.944], [4.749, 0.917, 24.599], [4.751, 0.916, 21.36], [1.586, 4.57, 16.866], [1.618, 4.551, 18.817], [3.167, 3.65, 19.416], [3.167, 3.616, 16.242], [1.59, 4.569, 21.994], [1.586, 4.574, 23.95], [3.167, 3.655, 24.589], [3.167, 3.654, 21.313], [-0.0, 1.827, 27.146], [-0.0, 1.829, 29.035], [1.584, 0.92, 29.703], [1.586, 0.953, 26.563], [-1.586, 4.57, 27.159], [-1.618, 4.551, 29.11], [-0.0, 3.651, 29.715], [0.0, 3.619, 26.54], [3.167, 1.83, 27.158], [3.167, 1.87, 29.055], [4.75, 0.92, 29.703], [4.748, 0.953, 26.563], [1.586, 4.57, 27.159], [1.618, 4.551, 29.11], [3.167, 3.65, 29.709], [3.167, 3.616, 26.535]]}, "superlattice_after_relaxing": {"cell_A": [[6.334, 0.0, 0.0], [-3.167, 5.485, 0.0], [0.0, 0.0, 31.016]], "symbols": ["Ga", "N", "Ga", "N", "Ga", "N", "Ga", "N", "Ga", "N", "Ga", "N", "Ga", "N", "Ga", "N", "Ga", "N", "Ga", "N", "Ga", "N", "Ga", "N", "Ga", "N", "Ga", "N", "Ga", "N", "Ga", "N", "Ga", "N", "Ga", "N", "Ga", "N", "Ga", "N", "Ga", "N", "Ga", "N", "Ga", "N", "Ga", "N", "Al", "N", "Ga", "N", "Ga", "N", "Ga", "N", "Ga", "N", "Ga", "N", "Ga", "N", "Ga", "N", "Al", "N", "Ga", "N", "Ga", "N", "Ga", "N", "Ga", "N", "Al", "N", "Ga", "N", "Ga", "N", "Al", "N", "Ga", "N", "Ga", "N", "Ga", "N", "Al", "N", "Ga", "N", "Ga", "N", "Al", "N"], "positions_A": [[-0.0, 1.827, 1.295], [0.0, 1.828, 3.245], [1.584, 0.914, 3.884], [1.584, 0.917, 0.648], [0.0, 1.83, 6.483], [0.0, 1.83, 8.439], [1.583, 0.915, 9.087], [1.584, 0.914, 5.839], [-0.0, 1.828, 11.687], [-0.0, 1.826, 13.641], [1.585, 0.918, 14.296], [1.583, 0.915, 11.04], [-1.591, 4.567, 1.28], [-1.586, 4.57, 3.236], [-0.0, 3.659, 3.881], [-0.0, 3.654, 0.653], [-1.583, 4.572, 6.487], [-1.583, 4.572, 8.442], [0.0, 3.658, 9.089], [0.0, 3.659, 5.837], [-1.583, 4.574, 11.689], [-1.583, 4.575, 13.646], [-0.0, 3.656, 14.286], [-0.0, 3.658, 11.044], [3.167, 1.836, 1.286], [3.167, 1.831, 3.24], [4.75, 0.914, 3.884], [4.75, 0.917, 0.648], [3.167, 1.829, 6.487], [3.167, 1.83, 8.442], [4.751, 0.915, 9.087], [4.75, 0.914, 5.839], [3.167, 1.828, 11.685], [3.167, 1.825, 13.637], [4.749, 0.918, 14.296], [4.751, 0.915, 11.04], [1.591, 4.567, 1.28], [1.586, 4.57, 3.236], [3.167, 3.658, 3.889], [3.167, 3.653, 0.597], [1.583, 4.572, 6.487], [1.583, 4.572, 8.442], [3.167, 3.658, 9.089], [3.167, 3.658, 5.843], [1.583, 4.574, 11.689], [1.583, 4.575, 13.646], [3.167, 3.654, 14.282], [3.167, 3.658, 11.044], [-0.0, 1.826, 16.847], [0.0, 1.828, 18.735], [1.584, 0.92, 19.405], [1.586, 0.954, 16.261], [0.0, 1.825, 22.007], [0.0, 1.825, 23.956], [1.586, 0.916, 24.603], [1.583, 0.916, 21.357], [-1.587, 4.569, 16.859], [-1.618, 4.55, 18.811], [-0.0, 3.65, 19.418], [-0.0, 3.618, 16.238], [-1.59, 4.569, 21.993], [-1.586, 4.573, 23.951], [0.0, 3.657, 24.593], [-0.0, 3.653, 21.368], [3.167, 1.829, 16.857], [3.167, 1.87, 18.755], [4.75, 0.92, 19.405], [4.748, 0.954, 16.261], [3.167, 1.833, 21.993], [3.167, 1.828, 23.944], [4.748, 0.916, 24.603], [4.751, 0.916, 21.357], [1.586, 4.569, 16.859], [1.618, 4.55, 18.811], [3.167, 3.649, 19.412], [3.167, 3.615, 16.229], [1.59, 4.569, 21.993], [1.586, 4.573, 23.951], [3.167, 3.654, 24.595], [3.167, 3.653, 21.309], [0.0, 1.826, 27.151], [0.0, 1.828, 29.039], [1.584, 0.921, 29.714], [1.586, 0.953, 26.567], [-1.585, 4.57, 27.169], [-1.619, 4.551, 29.12], [0.0, 3.65, 29.723], [-0.0, 3.619, 26.547], [3.167, 1.829, 27.163], [3.167, 1.871, 29.061], [4.75, 0.921, 29.714], [4.748, 0.953, 26.567], [1.585, 4.57, 27.169], [1.619, 4.551, 29.12], [3.167, 3.649, 29.716], [3.167, 3.615, 26.543]]}, "run_times": ["r²SCAN+rVV10 relaxation of a strained layer in VASP, 2 runs (4 to 32 atoms): 107 to 1,081 s each on 16 vCPUs (AMD EPYC).", "r²SCAN and HSE06 levels of a strained layer in VASP, 2 runs (4 to 32 atoms): 288 to 3,677 s each on 16 vCPUs (AMD EPYC, Intel Xeon).", "r²SCAN levels of a strained layer, without and with spin–orbit coupling, in VASP, 2 runs (4 to 32 atoms): 58 to 594 s each on 16 vCPUs (AMD EPYC).", "r²SCAN relaxation of the superlattice in VASP, 2 runs (96 atoms): 1,266 to 1,734 s each on 60 vCPUs (AMD EPYC)."]}